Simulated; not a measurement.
{"fragment": "CoCp", "formula": "CoC5H5", "abbreviations": {"Cp": "cyclopentadienyl, C5H5"}, "face": "CoSi₂(110)", "about": "Part of a network of reactions for the thermal atomic layer deposition of CoSi2 on itself. The slab was cut from the crystal at rev-vdW-DF2's lattice (a = 5.349 Å), and is 7.6 Å thick, with its lowest 60% of atoms held and Co and Si outermost. In rev-vdW-DF2 its surface energy is 16% above that of the lowest face that was tried, (111), at chemical potentials midway between those of the film's equilibria with its two neighbouring solids. In rev-vdW-DF2's tests of this slab with Cl, CO and an adatom, a finer k-mesh than the energies' moved an energy of adsorption by up to 0.03 eV (1.8%), a wider cell (where the site was the same) by 0.02 eV (1.3%), and more held layers by 0.03 eV (1.8%), where the percentages are of those energies' mean size.", "method": "Plane-wave PAW DFT. rev-vdW-DF2 made the structures and vibrations, from starts that learned potentials proposed, and r²SCAN+rVV10, optB88-vdW and RPBE are single points on those structures. optB88-vdW is close kin to rev-vdW-DF2, so their agreement shows little, and RPBE has no dispersion, so it binds large fragments too weakly. A star marks what is adsorbed. Each fragment is alone in its cell on a clean face, where a film that grows is crowded and rough. Energies are electronic, with no zero-point energy unless they say so. The slab is Co30Si60, with its lowest 54 atoms held, in a cell of 1.21 nm² by 22.5 Å, with a dipole correction. Its k-mesh is 2×2 shifted for structures and 3×3 shifted for energies, which are extrapolated from a Gaussian smearing of 0.2 eV. Each energy had a search for lower electronic states. rev-vdW-DF2's also tested for a magnet, and the other methods have spin only where it found one. Free molecules and solids were relaxed in rev-vdW-DF2 too, in cells and meshes of their own, and each method has one cutoff for them and the slab. Atoms count as bonded within 1.22 times the sum of their covalent radii plus 0.1 Å, and hollows of different stacking aren't told apart. Wavenumbers are with the slab held still, so by the reduced mass the stretch of a bond to one of its atoms is too low, by up to about half where that atom is much the lighter.", "search": "The learned potential PET-MAD relaxed 112 starts, which were made by docking it at random sites. It then tried 96 changes to the lowest. Another learned potential relaxed 144 more starts. DFT relaxed 5 of the proposed structures.", "known_errors": ["Against 9 binding energies of H, O and small molecules on Ru, Rh and Ir, derived from measurements, the mean absolute error was 0.33 eV (29% of the mean size) in rev-vdW-DF2, 0.49 (43%) in r²SCAN+rVV10, 0.33 (29%) in optB88-vdW and 0.29 (25%) in RPBE. In rev-vdW-DF2, all of them were too strong. RPBE's error is mostly that of NH₃ and two alkanes, which it binds too weakly or not at all. In rev-vdW-DF2, 7 differences between them of over 0.2 eV (0.61 on average) were 25% off, and 100% had the right sign. So rev-vdW-DF2 missed our pass mark (0.2 eV and 25%, with differences under 50% off and 85% right in sign). Trends between faces are barely tested. No measured case had a halogen, a precursor or a large ligand, or was on Mo or a compound.", "In all 26 whole reactions that were checked against tabulated enthalpies (of metal halides, carbonyls and RuO₄), all four methods put the way from the gaseous precursor to the film too far uphill, by a mean 1.6 to 1.9 eV a molecule (47% to 57% of the mean size). Their spread doesn't show this error, and how it's shared among the steps is unknown.", "A random 75 early fragments were searched again, about three times as hard and from another seed. In rev-vdW-DF2 that found a state over 0.1 eV lower (3% of a mean formation energy) in 6 of them, by at most 0.8 eV. The larger ones among them had had about 50 to 65 starts on PET-MAD, where later ones have 112."], "formation_energy_eV": {"reaction": "Co(solid) + 5 CH4(g) → Co(Cp)* + 7.5 H2(g)", "rev-vdW-DF2": 4.14, "r²SCAN+rVV10": 4.82, "optB88-vdW": 4.37, "RPBE": 5.79, "range": "1.65 eV, 35% of their mean size (0.68 eV without RPBE)", "signs": "agree"}, "in_rev-vdW-DF2": {"bonded": "Co to 4 Co and 6 Si; C to 1 Si; C to 1 Co (×2)", "bonds_to_the_slab_Å": {"Co1–Si(s)": [2.33, 2.37, 2.47, 2.48, 2.53, 2.64], "Co1–Co(s)": [2.62, 2.67, 2.69, 2.75], "C6–Si(s)": [1.96], "C8–Co(s)": [2.19], "C10–Co(s)": [2.2]}, "own_bonds_Å": {"Co1–C2": 2.12, "Co1–C4": 2.14, "C2–C4": 1.42, "C4–C6": 1.5, "C6–C8": 1.51, "C2–C10": 1.48, "C8–C10": 1.41}, "bader_charge_e": -0.74, "bader_charges_e": {"Co1": -0.02, "C2": -0.12, "C4": -0.13, "C6": -0.52, "C8": -0.12, "C10": -0.11}, "work_function_eV": {"clean": 5.09, "with_it": 4.39}, "d_band_centre_of_the_bonded_atoms_when_clean_eV": -1.32, "largest_move_of_a_slab_atom_Å": 0.24, "poses_and_their_eV_above_it_on_the_structures_mesh": [["Co to 4 Co and 6 Si; C to 1 Si; C to 1 Co (×2)", 0.0], ["Co to 3 Co and 4 Si; C to 1 Si (×2)", 0.11], ["Co to 3 Co and 4 Si; C to 1 Co and 1 Si; C to 1 Si (×2)", 0.12], ["Co to 4 Co and 6 Si; C to 1 Co (×2)", 0.18]], "structure_Å": "Co1 0.00 0.00 0.13; C2 -0.66 0.20 2.14; H3 -0.40 1.19 2.54; C4 0.25 -0.89 2.06; H5 1.27 -0.84 2.44; C6 -0.52 -2.18 2.02; H7 -0.17 -2.99 2.66; C8 -1.96 -1.74 2.17; H9 -2.75 -2.41 2.53; C10 -2.03 -0.34 2.21; H11 -2.88 0.24 2.58; Co(s) -0.60 1.59 -1.86; Co(s) 0.60 -1.91 -1.75; Si(s) 1.33 0.31 -1.94; Si(s) -1.32 -0.63 -1.86; Co(s) -2.49 -1.02 0.17; Co(s) 2.56 0.75 -0.06; Si(s) -2.01 1.24 -0.11; Si(s) -0.69 -2.55 0.10; Si(s) 0.76 2.19 -0.04; Si(s) 2.06 -1.45 -0.09"}, "run_times": ["a search for a fragment's poses with the learned potential PET-MAD (101 atoms): 1,024 s on 16 vCPUs (Intel Xeon).", "relaxations with a learned potential, and not DFT (101 atoms): 25 s on one shared H100.", "rev-vdW-DF2 relaxation of a slab, 6 runs (90 to 101 atoms): 25 to 435 s each on 16 vCPUs (AMD EPYC, Intel Xeon).", "rev-vdW-DF2 single point on a slab, with a search for lower electronic states, 3 runs (90 to 101 atoms): 28 to 522 s each on 16 vCPUs (AMD EPYC).", "r²SCAN+rVV10 single point on a slab, with a search for lower electronic states, 2 runs (90 to 101 atoms): 127 to 234 s each on 16 vCPUs (AMD EPYC, Intel Xeon).", "optB88-vdW single point on a slab, with a search for lower electronic states, 2 runs (90 to 101 atoms): 46 to 77 s each on 16 vCPUs (AMD EPYC, Intel Xeon).", "RPBE single point on a slab, with a search for lower electronic states, 2 runs (90 to 101 atoms): 50 to 80 s each on 16 vCPUs (Intel Xeon).", "rev-vdW-DF2 force constants of an adsorbate by finite differences in the DFT code, 2 runs (101 atoms): 486 to 721 s each on 16 vCPUs (AMD EPYC, Intel Xeon)."]}